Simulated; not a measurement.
{"formula": "Sn3N4", "space_group": "Fd-3m", "property": "elastic stiffness", "method": {"name": "r²SCAN, from the stresses under strains of about 1% with the atoms relaxed, at 0 K", "program": "dft", "known_error": "In our tests of r²SCAN on semiconductors and insulators without moments, the bulk modulus was typically 6% from the measured one (167 crystals), and the shear modulus 4%, mostly too high (57)."}, "notes": ["The constants are the independent ones, in Voigt's notation.", "The first three moduli are a polycrystal's, as Hill's means of Reuss's and Voigt's bounds, and they give the sound speeds and the Debye temperature. The hydrostatic bulk modulus is a single crystal's, in the limit of zero pressure. The minimum conductivity is Cahill's estimate of what vibrations alone would carry in the same solid fully disordered, at high temperature, and isn't the crystal's.", "An elastically stable crystal can still have unstable vibrations.", "The values leave out spin–orbit coupling."], "structure": {"origin_choice": 2, "cell": {"a": 9.037}, "sites": [["Sn", "8a", 0.125, 0.125, 0.125], ["Sn", "16d", 0.5, 0.5, 0.5], ["N", "32e", 0.259, 0.259, 0.259]], "relaxed_in": "r²SCAN", "starting_structure": "a calculated one from the Materials Project"}, "values": {"bulk_modulus_GPa": 187, "shear_modulus_GPa": 107, "young_modulus_GPa": 270, "poisson_ratio": 0.26, "elastically_stable": true, "elastic_constants_GPa": {"C11": 282, "C12": 140, "C44": 141}, "density_g_per_cm3": 7.42, "hydrostatic_bulk_modulus_GPa": 187, "bulk_modulus_bounds_GPa": [187, 187], "shear_modulus_bounds_GPa": [101, 113], "universal_anisotropy_index": 0.59, "bulk_over_shear_modulus": 1.75, "young_moduli_along_x_y_z_GPa": [190, 190, 190], "linear_compressibilities_along_x_y_z_per_TPa": [1.78, 1.78, 1.78], "longitudinal_sound_speed_km_per_s": 6.67, "transverse_sound_speed_km_per_s": 3.8, "mean_sound_speed_km_per_s": 4.23, "debye_temperature_K": 533, "minimum_lattice_thermal_conductivity_W_per_m_K": 1.4}, "measured": ["The measured bulk modulus is 191.8 GPa, by x-ray diffraction under pressure, on a nanocrystalline powder (Kearney et al., Angewandte Chemie International Edition, 2018).", "Another published value of the bulk modulus is 158 ± 11 GPa, by x-ray diffraction under pressure, on a powder (Zerr et al., EUROfusion Preprint WP17ER-PR(18) 20925, 2018).", "The measured hardness is 11 GPa, a Vickers hardness, under 1 N, on a polycrystal (assessed by Zerr, Science and Technology of Advanced Materials, 2026).", "A bulk modulus that is fitted to volumes under pressure depends on how fast the fit lets it rise with pressure, and can be off by several per cent. At room temperature it also tends to lie below its value at 0 K.", "A hardness depends on the load, and on the sample's defects and grain size.", "Measured: bulk modulus 149 GPa (γ, spinel, equation of state).", "Measured: density 7.42 g/cm³ (γ, spinel).", "Measured: shear modulus 64 GPa (γ, spinel, nanoindentation)."], "ground_state": {"method": "r²SCAN", "program": "dft", "energy_above_hull_meV_per_atom": 89, "magnetic_order": "none"}, "notes_on_the_results": {"notes": ["The remaining notes are on the crystal's structure and ground state.", "At its size, the gap in r²SCAN is typically 20 to 40% too narrow, by our tests, and can be under half the real one."]}, "run_times": {"this_property": ["r²SCAN relaxation in a fixed cell for the elastic constants, 2 runs (14 atoms, 7×7×7 k-mesh, 3 steps): 19 to 45 s each on 4 vCPUs."]}}